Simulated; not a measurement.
{"formula": "Zr4Ni2H9", "space_group": "P-1", "property": "vacancy", "of": {"defect": "Ni vacancy", "site": ["Ni", "2i", 0.1527, 0.8487, 0.6528], "charge": 0}, "method": {"name": "r²SCAN supercell, relaxed in a fixed cell", "program": "dft", "known_error": "In 25 pure metals the vacancy's energy was 0.3 eV from the measured one on average and up to 1.1 eV off; no alloy or metallic compound was checked, and of magnetic compounds only two oxides, whose O vacancies were 0.3 and 0.9 eV too high."}, "notes": ["It is in a supercell of 90 atoms that repeats every 8.9 Å.", "In the compound the chemical potential of Ni is at most its element's, and wherever it is lower, the vacancy costs less by as much.", "An element's sites are numbered in the order in which the structure lists them.", "The remaining notes are on the crystal's structure and ground state.", "A measured crystal that otherwise matches it is reported with a distortion to a lower symmetry, which the calculated one lacks."], "values": {"formation_energy_with_its_atom_put_in_its_element_eV": 1.46, "the_same_with_no_atom_moved_eV": 1.7, "element_as": "ferromagnetic fcc Ni (space group Fm-3m)", "change_of_net_moment_muB": 0.0}, "structure": {"cell": {"a": 5.576, "b": 5.587, "c": 8.828, "alpha": 81.97, "beta": 97.67, "gamma": 105.13}, "sites": [["Zr", "2i", 0.1654, 0.5043, 0.1605], ["Zr", "2i", 0.2494, 0.0757, 0.9211], ["Zr", "2i", 0.2488, 0.3966, 0.5789], ["Zr", "2i", 0.3214, 0.9838, 0.3338], ["Ni", "2i", 0.1527, 0.8487, 0.6528], ["Ni", "2i", 0.374, 0.6244, 0.8743], ["H", "2i", 0.0013, 0.2484, 0.9988], ["H", "2i", 0.005, 0.2422, 0.7497], ["H", "2i", 0.1202, 0.709, 0.4998], ["H", "2i", 0.1448, 0.249, 0.3556], ["H", "2i", 0.338, 0.2297, 0.1377], ["H", "2i", 0.3458, 0.0664, 0.5589], ["H", "2i", 0.3722, 0.6163, 0.3768], ["H", "2i", 0.3778, 0.8723, 0.1221], ["H", "2i", 0.4197, 0.4012, 0.7978]], "relaxed_in": "r²SCAN", "starting_structure": "a measured one, of the deuterated compound, from the Crystallography Open Database"}, "ground_state": {"method": "r²SCAN", "program": "dft", "energy_above_hull_meV_per_atom": 48, "magnetic_order": "none"}, "notes_on_the_results": {"notes": ["Of the sites that DFT relaxed, the cheapest is Ni1.", "Relaxing moves the nearest atoms: 3 H by 0.02 Å inwards on average. The distances that shorten by 0.4 Å or more, to under 3.6 Å, are 1 H–Zr from 4.02 to 3.40 Å, 1 H–H from 2.90 to 2.15 Å, 1 H–H from 3.12 to 2.27 Å, 1 H–H from 4.17 to 3.15 Å and 2 H–H from 3.66 to 3.19 Å. One further H atom moves by 1.0 Å.", "A learned potential (PET-OMat) gave DFT its first guesses, and found no other low minimum by pushing the atoms around this vacancy. From the undistorted crystal, DFT reached the same energy. Also relaxed: Ni2, 0.14 eV higher (its largest move is H's 0.98 Å).", "The remaining notes are on the crystal's structure and ground state.", "The crystal's relaxation began in space group P-1 with 60 atoms in the primitive cell, and ended within 0.03 Å of a smaller cell in that group."]}, "run_times": {"this_property": ["The learned potential PET-OMat, relaxations of a supercell with a vacancy (89 atoms, 2 defect positions): 64 s on 16 vCPUs (AMD EPYC).", "r²SCAN relaxation in a fixed cell, 5 runs (3×3×3 k-mesh): from 46 s (90 atoms, 4 steps) to 3.4 min (89 atoms, 6 steps) on 16 vCPUs, summing to 11 min.", "r²SCAN single point, 14 runs: from 9 s (30 atoms, 81 k-points) to 4.3 min (89 atoms, 210 k-points) on 16 vCPUs, summing to 23 min.", "Together these used 9.3 vCPU-hours.", "Its runs, timed or not, include those on the perfect crystal, but not any shared ones behind its element's energy."]}}